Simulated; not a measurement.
{"molecule": "MoF(NH2)", "what": "The cross section and rate for the ionisation of amidofluoromolybdenum by electrons, with its polarisability, in the gas", "formula": "H2FMoN", "ligands": {"NH2": "amido"}, "about": "Each species is calculated as one molecule in vacuum, in its lowest form found. Molecules are chosen to fill series, and some have never been made.", "series": ["The ions of MF(NH2), in the gas", "The ions of Mo(NH2)X, in the gas", "The ions of MoFX, in the gas", "The ions of MoFₙ(NH2), in the gas", "The ions of MoF₂₋ₙ(NH2)ₙ, in the gas"], "method": {"structure": "The lowest form found of the neutral, a quintet, from starts that the learned potential OrbMol-v2 proposed. It was relaxed in ωB97X-D3(BJ), in PySCF.", "cross_section": "The binary-encounter-Bethe (BEB) model of Kim and Rudd (Phys. Rev. A 50, 3954), a formula with no fitted constant, on the binding and kinetic energies of Hartree–Fock orbitals from PySCF 2.15.1. Those are in def2-TZVP. The level with the largest share (99%) of the orbital that ωB97X-D3(BJ)'s ion lacks is moved to ωB97M-V's vertical ionisation energy, as is any that lies above that, and the others keep Hartree–Fock's energies, which are often too deep. The rates depend strongly on those levels, so they're rougher than the peak. It's the total over all the ions that a collision gives, but leaves out excitation followed by autoionisation. Orbitals of like energies are listed together. Atoms beyond Ne have that basis uncontracted, and SBKJC core potentials, after Huo and Kim (Chem. Phys. Lett. 319, 576). Ionisation from those cores is left out.", "on_G₀W₀'s_levels": "The same sum, on ωB97X-D3(BJ)'s orbitals in that basis, with their binding energies from PySCF's G₀W₀ (density-fitted, by analytic continuation), and with no level moved. Each estimates a band of the photoelectron spectrum, without spin–orbit coupling, though beyond about 20 eV a real band often breaks up into satellites. Levels that DFT puts deeper than 40 eV only keep DFT's energies, and are marked so. A level's make-up is Löwdin's, in the free atoms' orbitals. Each spin has levels of its own, which only roughly stand for the ion's multiplets.", "dipole_and_polarisability": "ωB97M-V without its VV10 term, in PySCF, with all electrons in x2c-TZVPPall and diffuse functions. The polarisability is the electronic part alone, from the dipole in small static fields."}, "checks_against_measurements": ["On 1 measured peak cross section of a transition metal's compound, BEB on Hartree–Fock's levels is off by 0.30 Å² (2.0%), but that is too few to judge. BEB on G₀W₀'s levels is off by 9.7%.", "The rates, and the cross sections away from the peak, aren't checked.", "On 23 measured first photoelectron bands of transition metals' compounds (mostly closed shells), G₀W₀ is off by a mean of 0.25 eV (2.6%) and at most 0.7 eV, which passes the limit of 5% that was set beforehand. Their deeper levels aren't checked.", "On 16 measured polarisabilities (of hydrides, halides, three metallocenes and OsO4), ωB97M-V is off by a mean of 0.31 Å³ (3.6%), which passes the limit of 6% that was set beforehand, as do its trends. It had no case like this one, so this counts as unchecked."], "vertical_ionisation_energy_eV": {"ωB97M-V": 7.96, "PBE0-D3(BJ)": 8.07, "r²SCAN-D4": 8.15, "B2GP-PLYP-D3(BJ)": 8.04, "CCSD(T)": 8.11}, "Hartree–Fock_orbitals_[binding_eV,kinetic_eV,electrons]": [[8.7, 30.6, 1, "moved to the ionisation energy"], [10.3, 42.5, 1], [10.6, 64.7, 1], [11.5, 54.2, 1], [11.6, 40.8, 1], [11.8, 50.1, 1], [14.5, 56.4, 2], [15.5, 78.1, 2], [15.8, 75.9, 1], [16.5, 75.1, 2], [16.9, 69.4, 1], [17.6, 35.7, 2], [30.0, 50.8, 2], [39.9, 105.6, 2], [46.3, 51.5, 1], [47.4, 51.4, 1], [48.5, 50.6, 1], [53.8, 49.7, 3], [79.4, 33.2, 1], [84.4, 32.5, 1], [422.9, 601.9, 2], [713.1, 1013.4, 2]], "BEB_cross_section_Å²": {"8 eV": 0.0043, "10 eV": 0.244, "12 eV": 0.647, "15 eV": 1.53, "20 eV": 3.19, "30 eV": 5.61, "50 eV": 7.64, "70 eV": 8.26, "100 eV": 8.27, "200 eV": 6.92, "500 eV": 4.26, "1000 eV": 2.64}, "its_peak": {"eV": 84, "Å²": 8.34}, "BEB_rate_coefficient_for_Maxwellian_electrons_m³_per_s": {"kT = 2 eV": {"value": 3.6e-16, "with_the_methods'_highest_and_lowest_ionisation_energies": [3.3e-16, 3.6e-16]}, "kT = 3 eV": {"value": 2.3e-15, "with_the_methods'_highest_and_lowest_ionisation_energies": [2.2e-15, 2.3e-15]}, "kT = 5 eV": {"value": 1.2e-14, "with_the_methods'_highest_and_lowest_ionisation_energies": [1.2e-14, 1.2e-14]}, "kT = 10 eV": {"value": 5.9e-14, "with_the_methods'_highest_and_lowest_ionisation_energies": [5.8e-14, 5.9e-14]}}, "on_G₀W₀'s_levels": {"G₀W₀_levels_[binding_eV,kinetic_eV,electrons,make-up]": [[8.1, 31.0, 1, "46% Mo 5s, 39% Mo 4d"], [8.4, 63.7, 1, "81% Mo 4d"], [9.1, 52.5, 1, "81% Mo 4d"], [9.3, 53.2, 1, "97% Mo 4d"], [10.5, 42.4, 2, "76% N 2p"], [13.1, 68.3, 2, "55% F 2p, 34% N 2p"], [13.4, 79.2, 1, "93% F 2p"], [13.9, 73.8, 2, "72% F 2p"], [14.1, 76.8, 1, "85% F 2p"], [14.7, 66.0, 1, "53% F 2p, 26% N 2p"], [15.0, 63.9, 1, "47% F 2p, 26% N 2p"], [16.6, 36.0, 2, "64% N 2p, 30% H 1s"], [26.2, 51.7, 2, "62% N 2s, 30% H 1s"], [34.3, 107.5, 2, "92% F 2s"], [43.4, 50.9, 2, "100% Mo 4p", "DFT's"], [44.4, 49.8, 1, "95% Mo 4p", "DFT's"], [46.6, 50.0, 3, "98% Mo 4p", "DFT's"], [71.1, 33.2, 1, "98% Mo 4s", "DFT's"], [73.5, 33.0, 1, "99% Mo 4s", "DFT's"], [391.9, 601.4, 2, "100% N 1s", "DFT's"], [672.0, 1012.9, 2, "100% F 1s", "DFT's"]], "BEB_cross_section_Å²": {"10 eV": 0.399, "12 eV": 1.12, "15 eV": 2.32, "20 eV": 4.42, "30 eV": 7.12, "50 eV": 9.32, "70 eV": 9.93, "100 eV": 9.83, "200 eV": 8.1, "500 eV": 4.93, "1000 eV": 3.03}, "its_peak": {"eV": 80, "Å²": 9.97}, "BEB_rate_coefficient_for_Maxwellian_electrons_m³_per_s": {"kT = 2 eV": 5.5e-16, "kT = 3 eV": 3.4e-15, "kT = 5 eV": 1.8e-14, "kT = 10 eV": 7.7e-14}, "agreement": "Its first level, at 8.13 eV, is 2% above ωB97M-V's vertical ionisation energy without its spin–orbit shift. Its peak is 20% above that on Hartree–Fock's levels, and its rate at kT = 3 eV is 49% above theirs."}, "in_ωB97M-V": {"dipole_moment_D": 2.58, "mean_polarisability_Å³": 8.53}, "atoms_in_ωB97X-D3(BJ)_Å": "Mo 0.000 0.000 0.000; F -0.290 -1.525 -1.107; N 0.380 0.446 1.851; H 1.297 0.383 2.274; H -0.317 0.466 2.586", "run_times": ["ωB97X-D3(BJ) relaxations of a neutral species, with its vibrations, and its single points in four functionals and with spin–orbit coupling, and its ions at that structure, its Hartree–Fock orbitals and its dipole in small fields, in PySCF (5 atoms): 568 s on 4 vCPUs (Intel Xeon).", "ωB97X-D3(BJ) single points of a neutral and its cation, with the neutral's Hartree–Fock orbitals and G0W0 levels, in PySCF (5 atoms): 32 s on 4 vCPUs (AMD EPYC)."]}